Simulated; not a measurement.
{"formula": "CaPd4In3", "space_group": "P4/mmm", "property": "orbital make-up of the electronic states", "method": {"name": "r²SCAN, with Löwdin's projections of the states", "program": "our DFT code", "known_error": "In our tests on 61 crystals, our DFT code and VASP agreed within 0.05 eV on a centre and 1 point on a share nine times in ten, but another choice of orbitals often changes a share by 10 to 60% of itself, and typically moves a centre by 0.1 eV, or by 0.3 for an early metal's d and 0.7 for a metal's p."}, "notes": ["Our DFT code projects the states on free atoms' orbitals, made orthogonal by Löwdin's method, and our own script averages over energy, so counts and shares are approximate.", "A shell's centre is the mean energy of the middle 80% of its filled states, over all its element's atoms, and its marks are the means around their 10% and 90% points. Its count includes its share of the bonds, so a formally empty shell has one too.", "Energies are from the Fermi level, and states are counted down to −12 eV, or −17 for In 5s and In 5p. A shell may have gaps between its marks, so its centre is a mean and needn't be a level. Weight in a distant band can pull a mark far out, and the centre too.", "Densities of states are of both spins, and are converged to about 5%, except beside narrow peaks and in dips. Those at the Fermi level are averaged over about 0.1 eV, so beside a steep edge they take in its tail.", "The rest of the states lies in shells that aren't named, such as most elements' outer s, or in no orbital, as between the atoms. Most metals' empty p shells aren't projected on, so their neighbours' counts and shares take in part of that weight.", "The empty d shell of Ca is projected on for the shares, and not for the counts.", "The d shell of Ca is wide enough to take in part of the neighbours' states, so its weight at the Fermi level can be too high.", "These states are calculated without spin–orbit coupling, which would split In 5p."], "values": {"filled_shells": {"Pd 4d": {"electrons_per_atom": 9.4, "centre_eV": -3.17, "lower_mark_eV": -4.4, "upper_mark_eV": -2.0}, "In 5s": {"electrons_per_atom": 1.1, "centre_eV": -6.32, "lower_mark_eV": -8.5, "upper_mark_eV": -1.9}, "In 5p": {"electrons_per_atom": 2.2, "centre_eV": -3.27, "lower_mark_eV": -6.8, "upper_mark_eV": -0.5}}, "states_at_the_fermi_level_per_eV_per_atom": 0.38, "mean_states_per_eV_per_atom_in_ranges_from_the_fermi_level": {"−1.5 to 0 eV": 0.38, "−0.3 to 0 eV": 0.38, "0 to 0.3 eV": 0.37, "0 to 1.5 eV": 0.31}, "shares_at_the_fermi_level_percent": {"In 5p": 41, "Pd 4d": 28, "In 5s": 8, "Ca 3d": 8, "the rest": 14}, "states_at_the_fermi_level_per_eV_per_atom_of_its_element": {"Ca 3d": 0.25, "Pd 4d": 0.22, "In 5s": 0.086, "In 5p": 0.42}}, "structure": {"cell": {"a": 4.686, "c": 6.656}, "sites": [["Ca", "1a", 0, 0, 0], ["Pd", "4i", 0, 0.5, 0.2695], ["In", "1b", 0, 0, 0.5], ["In", "1c", 0.5, 0.5, 0], ["In", "1d", 0.5, 0.5, 0.5]], "relaxed_in": "r²SCAN", "starting_structure": "a calculated one from the Alexandria database"}, "ground_state": {"method": "r²SCAN", "program": "our DFT code", "energy_above_hull_meV_per_atom": 40, "magnetic_order": "none"}, "notes_on_the_results": {"notes": ["Within 1.5 eV of the Fermi level the density of states, per eV and atom and averaged over about 0.1 eV, is highest (0.50) at −1.00 eV. Within 1.5 eV of the Fermi level it is lowest (0.20) at the lower end of that range."]}, "run_times": {"this_property": ["Our DFT code, r²SCAN single point with density of states, 2 runs (8 atoms, 384 k-points, 1,960-point k-mesh for the density of states): 15 to 17 s each on 16 vCPUs (AMD EPYC).", "Of these, the runs added for the analysis of the shells (methods run: r²SCAN) used 4.0 vCPU-minutes.", "Of these, the runs added for the analysis of the Fermi level (methods run: r²SCAN) used 4.5 vCPU-minutes.", "A calculation may also rest on runs that weren't added for it."]}}